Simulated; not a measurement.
{"formula": "Al2O3", "space_group": "Ia-3", "property": "electric field gradients and quadrupole couplings", "method": {"name": "r²SCAN", "program": "dft", "known_error": "In our tests on 74 crystals, 83 quadrupole couplings of various elements lay typically 10% from the measured ones, and within 25% four times in five, though small ones can be far off."}, "notes": ["The gradients are for atoms at rest. Vzz is the tensor's principal value of largest size. A coupling is the size of eQVzz/h, for the isotope's tabulated quadrupole moment Q (Stone, IAEA, INDC(NDS)-0833, 2021). A site's number counts its element's sites in the structure's order.", "The remaining notes are on the crystal's structure and ground state.", "The gap in r²SCAN is typically 20 to 30% too narrow, by our tests."], "values": {"sites": {"Al1": {"Vzz_1e21_V_per_m2": 0.92, "asymmetry": 0.0, "Vzz_axis": "along ⟨111⟩", "isotope": "27Al", "quadrupole_coupling_size_MHz": 3.26, "highest_NQR_line_MHz": 0.977}, "Al2": {"Vzz_1e21_V_per_m2": 2.18, "asymmetry": 0.47, "Vzz_axis": "at 90° to its shortest bond (to O)", "isotope": "27Al", "quadrupole_coupling_size_MHz": 7.72, "highest_NQR_line_MHz": 2.23}, "O": {"Vzz_1e21_V_per_m2": -2.5, "asymmetry": 0.45, "isotope": "17O", "quadrupole_coupling_size_MHz": 1.55, "highest_NQR_line_MHz": 0.448}}}, "structure": {"cell": {"a": 8.886}, "sites": [["Al", "8a", 0, 0, 0], ["Al", "24d", 0.2877, 0, 0.25], ["O", "48e", 0.0903, 0.1391, 0.6361]], "relaxed_in": "r²SCAN", "starting_structure": "a calculated one from the Alexandria database"}, "ground_state": {"method": "r²SCAN", "program": "dft", "energy_above_hull_meV_per_atom": 40, "magnetic_order": "none"}, "notes_on_the_results": {"notes": ["By Löwdin's projections, Al1's p orbital along the axis of Vzz holds 0.40 electrons, and the two across it 0.42 each on average; Al2's p orbital along the axis of Vzz holds 0.39 electrons, and the two across it 0.41 each on average. These counts move charge from anions to cations, so they compare only between sites with like neighbours, and to about 0.03 electron. In our tests an imbalance of under 0.2 electron followed the gradient poorly.", "The remaining notes are on the crystal's structure and ground state.", "The crystal lies 40 meV per atom above another structure of this formula, a measured one (COD 2300448) in space group R-3c."]}, "run_times": {"this_property": ["r²SCAN single point with electric field gradients (40 atoms, 5×5×5 k-mesh): 5 s on 16 vCPUs (AMD EPYC).", "r²SCAN single point (40 atoms, 5×5×5 k-mesh): 7 s on 16 vCPUs (AMD EPYC).", "Together these used 3.2 vCPU-minutes."]}}